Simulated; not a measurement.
{"formula": "Mg2Al2Se5", "space_group": "P-3m1", "property": "one free layer's structure and bands, and the energy to peel it off the crystal", "method": {"name": "r²SCAN+rVV10, with HSE06 for the gap that is marked so", "program": "dft", "known_error": "In our tests its exfoliation energies lay within the wide scatter of measurements for three crystals and 35% under the one measurement for a fourth, the gaps of 11 monolayers were on average a fifth narrower than tunnelling spectra give on a substrate (which itself narrows them), and the ionisation energies of three dichalcogenides were within 0.15 eV of the usual values on a substrate, so that with the narrow gaps their affinities came out 0.4 to 0.6 eV too large, while wide-gap BN's ionisation energy was 1.5 eV too small. Those tests were all without HSE06."}, "notes": ["The layer's values leave out spin–orbit coupling.", "The shortest contact between the crystal's layers is Se–Se.", "The layer was relaxed with about 14 Å of vacuum between its images, keeping its symmetry, and wasn't tested for distortions or unstable vibrations. Its cell is converged to about 0.3% by its stress, with any steps made between relaxations in fixed cells.", "The space group and the ground state are the bulk crystal's, as are the sizes of the errors in the later notes, though their warnings about the method hold for the layer too.", "The remaining notes are on the crystal's structure and ground state.", "The gap in r²SCAN+rVV10 is typically 20 to 30% too narrow, by our tests."], "caution": "Some of these results are doubtful; see the notes after them.", "values": {"exfoliation_energy_meV_per_Å2": 14.5, "exfoliation_energy_meV_per_atom": 21, "layer_band_gap_eV": 1.97, "layer_gap_is_direct": true, "layer_valence_top_at": "Γ", "layer_conduction_bottom_at": "Γ", "layer_band_gap_hse06_eV": 2.28, "layer_ionisation_energy_eV": 5.18, "layer_electron_affinity_eV": 3.21, "layer_magnetic_order": "none", "layer_thickness_between_outermost_nuclei_Å": 12.7, "layer_strain_when_freed_percent": 0.0, "layer_spacing_in_the_crystal_Å": 16.03, "shortest_contact_between_layers_Å": 4.03}, "structure": {"free_layer": {"layer_group_in_its_standard_setting": "p-3m1", "cell": {"a": 3.873, "b": 3.873, "gamma": 120.0}, "columns": ["element", "x", "y", "height_Å"], "atoms": [["Mg", 0.3333, 0.6667, -1.589], ["Mg", 0.6667, 0.3333, 1.589], ["Al", 0.6667, 0.3333, -5.293], ["Al", 0.3333, 0.6667, 5.293], ["Se", 0.3333, 0.6667, -6.348], ["Se", 0.6667, 0.3333, -3.007], ["Se", 0.0, 0.0, 0.0], ["Se", 0.3333, 0.6667, 3.007], ["Se", 0.6667, 0.3333, 6.348]], "relaxed_in": "r²SCAN+rVV10"}, "bulk_crystal": {"cell": {"a": 3.873, "c": 16.034}, "sites": [["Mg", "2d", "1/3", "2/3", 0.099], ["Al", "2d", "1/3", "2/3", 0.67], ["Se", "1a", 0, 0, 0], ["Se", "2d", "1/3", "2/3", 0.3956], ["Se", "2d", "1/3", "2/3", 0.8126]], "relaxed_in": "r²SCAN+rVV10", "starting_structure": "a calculated one from the Materials Project"}}, "ground_state": {"method": "r²SCAN+rVV10", "program": "dft", "energy_above_hull_meV_per_atom": 17, "magnetic_order": "none"}, "notes_on_the_results": {"notes": ["Where the edges lie is less sure than the gap, since other valleys may come close.", "In HSE06, by the DFT code, at the same positions and without spin–orbit coupling, the layer's gap is 2.28 eV, direct or nearly so. The crystal's gap in HSE06 is 2.14 eV."]}, "run_times": {"this_property": ["r²SCAN+rVV10 single point, 6 runs (9 atoms): from 9 s to 36 s (both of those: 72 k-points) on 4 vCPUs, summing to 2.1 min.", "r²SCAN+rVV10 relaxation in a fixed cell, 2 runs (9 atoms, 36 k-points, cell with vacuum, 3 steps): 21 to 73 s each on 4 vCPUs (Intel Xeon).", "r²SCAN+rVV10 single point with band energies, 2 runs (9 atoms, 36 k-points, cell with vacuum): 12 s (bands at 6 k-points) and 25 s (bands at 37 k-points) on 4 vCPUs (Intel Xeon).", "HSE06 single point with band energies, 2 runs (9 atoms): 30 s (36 k-points, bands at 3 k-points, cell with vacuum) and 42 s (72 k-points, bands at 1 k-point) on 16 vCPUs.", "Together these used 36 vCPU-minutes."]}}